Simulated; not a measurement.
{"formula": "LiBr3", "space_group": "R-3m", "property": "band gap", "method": {"name": "HSE06, without phonons or spin–orbit coupling, but for the values that name the coupling", "program": "dft", "known_error": "In our tests on 150 semiconductors to which it gave 1 to 4 eV, HSE06 missed the measured gap by 0.3 eV on average, and was up to about 1 eV too narrow in ionic ones."}, "notes": ["The change that spin–orbit coupling makes to the gap is from HSE06 made self-consistent with it.", "In our tests on 16 gaps under 4 eV, HSE06 with the coupling was 0.2 eV narrower than measured on average, and it can be 1 eV narrower in an ionic crystal.", "Coordinates of k are in the reciprocal axes of the conventional cell."], "values": {"band_gap_eV": 2.18, "gap_type": "indirect", "valence_top_at": "Γ", "conduction_bottom_at": "zone-boundary point k = (0, 0, 1.5)", "least_direct_gap_eV": 2.36, "least_direct_gap_at": "zone-boundary point k = (0, 0, 1.5)", "band_gap_with_spin_orbit_eV": 2.0, "least_direct_gap_with_spin_orbit_eV": 2.18}, "structure": {"cell": {"a": 4.036, "c": 23.472}, "sites": [["Li", "3a", 0, 0, 0], ["Br", "3b", 0, 0, 0.5], ["Br", "6c", 0, 0, 0.3915]], "relaxed_in": "r²SCAN+rVV10", "starting_structure": "a calculated one from the Open Quantum Materials Database"}, "ground_state": {"method": "r²SCAN+rVV10", "program": "dft", "energy_above_hull_meV_per_atom": 40, "band_gap_eV": 1.35, "magnetic_order": "none"}, "notes_on_the_results": {"notes": ["The remaining notes are on the crystal's structure and ground state.", "An estimate puts this formula's other structure higher. It rests on a stored DFT result in the DFT code's r²SCAN, shifted by a fit to the scale of the DFT code's r²SCAN+rVV10. Only the shift depends on a structure that a learned potential relaxed."]}, "run_times": {"this_property": ["HSE06 single point with band energies (4 atoms, 196 k-points, bands at 1 k-point): 9 s on 16 vCPUs (Intel Xeon).", "r²SCAN+SOC single point with band energies (4 atoms, 64 k-points, with a search for the band edges over many further k-points): 5 s on 16 vCPUs (Intel Xeon).", "HSE06+SOC single point (4 atoms, 196 k-points): 39 s on 16 vCPUs (Intel Xeon).", "r²SCAN single point, 2 runs (4 atoms): 6 s (100 k-points) and 7 s (392 k-points) on 4 vCPUs (Intel Xeon).", "r²SCAN single point with band energies, 2 runs (4 atoms, 100 k-points): 5 s (bands at 18 k-points) and 8 s (bands at 68 k-points) on 4 vCPUs (Intel Xeon).", "Together these used 16 vCPU-minutes."]}}